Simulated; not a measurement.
{"formula": "RbMn3Sb5", "space_group": "P6/mmm", "property": "magnetic ground state among collinear orders", "method": {"name": "r²SCAN+rVV10", "program": "dft", "known_error": "On metals of V to Ni other than oxides and halides in our tests, it told rightly whether a magnet has a net moment or is an antiferromagnet in 82 of 96, made strong magnets' net moments 14% too large on average, and gave moments to 13 of 22 that have no magnetic order. Its competing phases and elements may have used any of our builds. Put on one zero, their energies agreed within 0.13 meV per atom in nine of ten, but about one magnetic run in fifty ended in another state."}, "notes": ["The moments are spins alone, and a site's is that within a sphere whose radius is about 0.4 of its atom's shortest bond.", "A label such as Sb1 counts that element's sites, in the structure's order.", "The values with spin–orbit coupling rest on a further run, with no atom moved and the spins started along c. All the others leave it out.", "Plain r²SCAN's moments in the antiferromagnetic metals that we tested were about right where the measured ones are large, but 1 to 2 μB too high where those are about 2 μB or less. Plain r²SCAN also gives moments, small or large, to many metals that have no magnetic order.", "r²SCAN's large moments on Mn made several metals' volumes over 5% too large in our tests."], "caution": "Some of these results are doubtful; see the notes after them.", "values": {"magnetic_order": "antiferromagnetic", "kind_of_order_is_decided_in_this_method": false, "net_moment_μB_per_formula_unit": 0.0, "site_moments_μB": {"Mn": [3.18, -3.18], "Sb1": [0.09, -0.09], "Sb2": [0.1, -0.1]}, "with_spin_orbit": {"sizes_of_spin_moments_μB": {"Mn": 3.22}}, "without_it_on_the_same_k_points": {"sizes_of_spin_moments_μB": {"Mn": 3.23}}, "list_of_orders": [{"order": "the ground state's order (spins opposed in none of the Mn–Mn pairs at 2.76 Å and all at 8.94 Å)", "energy_meV_per_magnetic_atom": -0.4}, {"order": "parallel spins", "energy_meV_per_magnetic_atom": 0}, {"order": "spins opposed in 1/3 of the Mn–Mn pairs at 2.76 Å and all at 8.94 Å", "energy_meV_per_magnetic_atom": 55}, {"order": "spins opposed in 2/3 of the Mn–Mn pairs at 2.76 Å and none at 8.94 Å", "energy_meV_per_magnetic_atom": 90}]}, "structure": {"cell": {"a": 5.478, "c": 9.02}, "sites": [["Rb", "1a", 0, 0, 0], ["Mn", "3g", 0.5, 0, 0.5], ["Sb", "1b", 0, 0, 0.5], ["Sb", "4h", "1/3", "2/3", 0.2523]], "relaxed_in": "r²SCAN+rVV10", "starting_structure": "a calculated one from the Open Quantum Materials Database"}, "ground_state": {"method": "r²SCAN+rVV10", "program": "dft", "energy_above_hull_meV_per_atom": 72}, "notes_on_the_results": {"notes": ["By their coarse meshes of k-points, the list's energies can be several meV off.", "The magnetic order is undecided, since the lowest states are too close to rank with confidence. One of them has a net moment of 8.8 μB per formula unit, and the values are for another. Spins are parallel out to 8.22 Å, and opposed in all of the Mn–Mn pairs at 9.02 Å and in all at 9.43 Å. The spins form alternating (001) layers, 9.0 Å apart.", "This is the lowest state found from five collinear starts. The list's distances and energies, per Mn, are from rougher runs with fewer k-points, on the structure relaxed from parallel spins. With the two compared states relaxed and with the full k-points, this state lies 2.7 meV per Mn below parallel spins. The list leaves out further states, from +144 up."]}}